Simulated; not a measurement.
{"material": "amorphous SiO₂/largely crystalline HfO₂ with an oxide layer of 50% Cs and 50% Tl", "family": "dipole layers between amorphous silica and largely crystalline hafnia", "design": {"dopant": "Tl", "codopant": "Cs", "share": 50}, "added_cations_1e14_per_cm2": {"Cs": 3.63, "Tl": 3.63}, "method": "Learned potentials made this structure. NEP89 quenched the two films, and PET-MAD relaxed them, and then, with every mass set to 25 u, melted the middle of the stack at 5000 K, held it at 3200 K for 4.5 ps, cooled it to 1400 K in 9 ps and then to 100 K, and relaxed it. r²SCAN at 500 eV (PAW, Γ point, dipole correction) then relaxed it for up to 12 steps, towards 0.12 eV/Å. Atoms tagged 0 stayed where the potentials put them, and those tagged 2 moved as one body. The undoped stacks' and crystalline oxides' values were calculated beforehand in the DFT code, with the same PAW files. A threshold shift is the vacuum step of a blank, which is the same stack with a layer of HfO₂, less this stack's.", "check_against_measurements": "This method missed its check: for six elements, differences between mean shifts were 0.32 V off, where 0.25 was allowed and predicting no change gives 0.44. That supports a large change's direction, and not its size. The other quantities are unchecked. No measured shift was compared for Cs. No measured shift was compared for Tl.", "limits": "There is no silicon channel, gate metal or fixed charge, and the layer was put at the interface by hand. The potentials have no explicit long-range electrostatics. PET-MAD's energies favour large dipoles more than r²SCAN's do, so it probably exaggerates differences between layers. The slab's free faces can set its gap. The melt's height is fixed by an assumed volume for each oxide, which the added thickness mostly repeats.", "note": "This is one small glass. Its step scatters from glass to glass by 0.6 to 1.2 V, depending on the layer, so only the mean of many is a prediction. A state's shares are as the DFT code divides it among the atoms, and another division would give other shares.", "zero_of_the_shifts": "The blank only adds HfO₂ to HfO₂, which should shift nothing, yet its vacuum step lies 0.26 ± 0.05 V from that of the stack with no layer, for an unknown cause. So the zero of these shifts is unsure by about that much, and those from the blank were mostly more negative than the measured ones.", "threshold_shift_of_all_cells_V": {"mean": -1.722, "standard_error": 0.103, "cells": 122, "mean_from_the_stack_with_no_layer": -1.457}, "r2SCAN": {"vacuum_step_hafnia_less_silica_eV": 1.738, "slab_gap_eV": 2.477, "highest_filled_state_shares": {"Si": 0.0, "O": 0.65, "Hf": 0.04, "Tl": 0.3, "Cs": 0.01}, "lowest_empty_state_shares": {"Si": 0.32, "O": 0.65, "Hf": 0.0, "Tl": 0.0, "Cs": 0.03}, "threshold_shift_V": -3.571, "largest_force_left_eV_per_angstrom": 0.262, "dopants": {"Cs": {"effective_coordination_number": 5.71, "oxygen_bond_angstrom": 3.125, "share_of_its_oxygens_on_Si": 0.69, "share_of_its_oxygens_on_Hf": 0.35}, "Tl": {"effective_coordination_number": 3.25, "oxygen_bond_angstrom": 2.578, "share_of_its_oxygens_on_Si": 0.18, "share_of_its_oxygens_on_Hf": 0.82}}, "Si_O_Si_bridges": 46, "oxygens_on_one_Si": 4, "O_O_bonds": 0}, "structure_from_the_learned_potentials": {"cell_angstrom": [10.5, 10.5, 30.0], "elements": "Si O O O O Si O Si O O O O O O O O Si O O O O Si Si O Si Si Si Si O O O O O O O O O Si O O O Si Si O O O Si O Si Si Si Si O O Si O O O O O O O Si Si O O Si Si O Si O O Hf O O O Hf O O Hf O Hf Hf Hf O O O Hf Hf Hf O O O O O O O O O O O Hf O Hf Hf O O O Hf Hf O Hf O Hf O O O O O Hf Hf O O O O O Hf O O O O Hf Hf O Hf O O O O O O O Hf Hf Tl O Tl O O Cs Cs Tl O Cs Cs Tl", "tags": "111110011001101000000000011101110111111111001001100110110110101100000001212111111121211212121212122122221121111111212222212221112212211122221222111111111111", "positions_angstrom": [[2.403, 9.743, 11.13], [6.066, 3.346, 10.579], [8.139, 2.633, 13.44], [2.298, 8.076, 11.307], [3.803, 10.182, 10.402], [8.188, 0.898, 6.882], [1.486, 5.811, 5.234], [5.122, 2.702, 11.802], [10.369, 9.018, 12.614], [5.612, 6.841, 7.23], [10.018, 4.666, 8.493], [8.651, 3.575, 10.14], [8.336, 7.798, 12.639], [2.063, 1.444, 7.853], [8.744, 9.279, 10.446], [3.98, 1.221, 5.905], [5.26, 0.381, 6.476], [0.76, 6.857, 7.549], [5.217, 0.581, 8.076], [10.128, 4.132, 5.986], [8.543, 2.496, 7.209], [6.962, 6.324, 8.028], [1.515, 7.2, 6.143], [6.756, 0.891, 6.07], [4.861, 9.972, 9.184], [1.624, 6.551, 11.259], [10.033, 2.742, 10.376], [9.072, 1.428, 12.96], [9.312, 0.175, 5.908], [3.612, 3.23, 11.286], [7.555, 4.89, 12.085], [2.334, 5.333, 12.119], [3.102, 7.544, 6.356], [8.213, 0.035, 12.836], [5.323, 1.182, 11.923], [2.181, 0.098, 12.502], [6.25, 9.434, 9.798], [1.536, 1.172, 13.603], [1.306, 10.335, 10.096], [10.397, 1.825, 9.084], [6.791, 5.502, 9.446], [7.17, 3.989, 13.439], [1.259, 4.335, 5.947], [4.125, 8.691, 8.491], [1.64, 5.953, 9.732], [7.865, 5.227, 7.163], [2.407, 1.551, 6.223], [10.206, 6.988, 14.536], [9.945, 7.44, 13.059], [0.943, 5.465, 8.37], [9.067, 4.085, 7.242], [7.73, 9.177, 9.203], [10.392, 1.176, 13.876], [0.387, 9.993, 7.772], [8.844, 9.253, 12.055], [2.149, 0.803, 15.014], [1.448, 0.438, 5.527], [9.683, 1.66, 11.499], [5.611, 3.533, 13.162], [7.754, 7.709, 8.461], [0.906, 3.518, 10.817], [8.077, 10.421, 8.228], [7.302, 4.378, 10.569], [2.176, 3.702, 11.866], [0.643, 8.482, 5.59], [5.111, 9.277, 6.151], [0.287, 9.986, 6.149], [4.492, 8.036, 7.034], [2.027, 2.975, 5.489], [0.948, 0.635, 8.774], [1.867, 4.512, 7.45], [1.848, 2.738, 13.139], [8.462, 9.7, 23.228], [2.005, 2.56, 17.396], [4.582, 9.693, 24.714], [5.765, 9.734, 20.368], [9.691, 0.897, 20.502], [8.557, 1.263, 18.937], [8.617, 2.728, 21.123], [4.287, 6.183, 17.911], [3.096, 0.834, 19.127], [4.848, 7.996, 20.735], [0.628, 0.939, 24.325], [2.183, 9.228, 19.365], [7.347, 0.951, 22.945], [8.957, 6.152, 21.001], [6.165, 4.389, 19.115], [5.879, 0.946, 24.338], [7.517, 6.079, 19.107], [3.219, 6.184, 23.234], [3.311, 9.583, 21.094], [1.773, 9.686, 24.752], [6.168, 6.49, 20.52], [4.582, 6.188, 24.716], [3.681, 6.175, 21.188], [1.774, 6.184, 24.753], [0.338, 10.019, 19.641], [7.027, 6.2, 24.766], [1.777, 2.685, 24.752], [1.15, 7.647, 19.985], [4.632, 4.444, 22.751], [0.63, 7.937, 24.329], [4.628, 0.941, 22.753], [0.629, 4.436, 24.328], [2.153, 3.092, 19.297], [4.703, 0.915, 16.352], [4.585, 2.696, 24.708], [5.759, 1.526, 18.855], [7.228, 2.71, 19.53], [9.807, 8.047, 20.458], [0.966, 4.693, 19.382], [4.7, 0.973, 20.496], [3.641, 4.537, 18.939], [9.977, 4.305, 20.555], [9.875, 0.951, 22.741], [3.407, 2.84, 20.99], [9.879, 7.945, 22.746], [4.632, 7.936, 22.756], [9.832, 9.7, 24.699], [5.878, 4.446, 24.34], [8.465, 6.2, 23.234], [3.868, 7.877, 18.936], [7.35, 7.948, 22.948], [7.028, 2.697, 24.76], [7.024, 9.697, 24.758], [8.76, 7.634, 18.814], [4.796, 4.485, 20.674], [6.238, 6.536, 17.592], [2.101, 0.936, 22.937], [9.833, 6.194, 24.707], [5.922, 2.671, 21.068], [8.463, 2.7, 23.23], [3.218, 9.687, 23.235], [8.74, 9.676, 21.154], [2.884, 0.824, 16.924], [3.347, 6.218, 16.306], [9.876, 4.448, 22.745], [2.105, 7.935, 22.944], [7.349, 4.453, 22.95], [2.101, 4.436, 22.939], [0.575, 2.418, 20.423], [9.835, 2.696, 24.701], [5.88, 7.944, 24.343], [3.217, 2.688, 23.23], [7.273, 7.002, 15.283], [7.37, 4.716, 14.818], [6.399, 9.996, 17.804], [2.145, 9.495, 17.359], [0.115, 6.578, 11.833], [5.28, 9.941, 13.904], [4.498, 3.628, 8.266], [2.297, 7.897, 15.099], [8.669, 4.347, 19.001], [0.057, 4.482, 16.176], [9.789, 9.794, 16.623], [5.161, 3.315, 16.266]]}, "structure_after_r2SCAN": {"cell_angstrom": [10.5, 10.5, 30.0], "elements": "Si O O O O Si O Si O O O O O O O O Si O O O O Si Si O Si Si Si Si O O O O O O O O O Si O O O Si Si O O O Si O Si Si Si Si O O Si O O O O O O O Si Si O O Si Si O Si O O Hf O O O Hf O O Hf O Hf Hf Hf O O O Hf Hf Hf O O O O O O O O O O O Hf O Hf Hf O O O Hf Hf O Hf O Hf O O O O O Hf Hf O O O O O Hf O O O O Hf Hf O Hf O O O O O O O Hf Hf Tl O Tl O O Cs Cs Tl O Cs Cs Tl", "tags": "111110011001101000000000011101110111111111001001100110110110101100000001212111111121211212121212122122221121111111212222212221112212211122221222111111111111", "positions_angstrom": [[2.346, 9.653, 11.108], [5.923, 3.465, 10.278], [8.06, 2.468, 13.453], [2.293, 7.987, 11.293], [3.715, 10.05, 10.356], [8.188, 0.898, 6.882], [1.486, 5.811, 5.234], [5.087, 2.517, 11.34], [10.444, 8.953, 12.513], [5.612, 6.841, 7.23], [10.018, 4.666, 8.493], [8.583, 3.545, 10.051], [8.458, 7.677, 12.734], [2.063, 1.444, 7.853], [8.719, 9.183, 10.461], [3.98, 1.221, 5.905], [5.26, 0.381, 6.476], [0.76, 6.857, 7.549], [5.217, 0.581, 8.076], [10.128, 4.132, 5.986], [8.543, 2.496, 7.209], [6.962, 6.324, 8.028], [1.515, 7.2, 6.143], [6.756, 0.891, 6.07], [4.861, 9.972, 9.184], [1.67, 6.451, 11.266], [9.959, 2.708, 10.343], [9.043, 1.326, 12.918], [9.312, 0.175, 5.908], [3.509, 2.989, 11.025], [7.416, 4.695, 12.061], [2.431, 5.192, 12.018], [3.102, 7.544, 6.356], [8.233, -0.095, 12.829], [5.479, 1.049, 11.041], [2.196, 0.026, 12.477], [6.228, 9.328, 9.738], [1.543, 1.106, 13.56], [1.249, 10.32, 10.101], [10.382, 1.82, 9.046], [6.824, 5.57, 9.455], [6.965, 3.72, 13.343], [1.259, 4.335, 5.947], [4.125, 8.691, 8.491], [1.654, 5.915, 9.717], [7.865, 5.227, 7.163], [2.407, 1.551, 6.223], [10.534, 7.038, 14.549], [10.092, 7.391, 13.099], [0.943, 5.465, 8.37], [9.067, 4.085, 7.242], [7.723, 9.163, 9.203], [10.401, 1.115, 13.772], [0.387, 9.993, 7.772], [8.878, 9.119, 12.067], [2.145, 0.763, 14.97], [1.448, 0.438, 5.527], [9.553, 1.617, 11.429], [5.528, 3.055, 12.843], [7.754, 7.709, 8.461], [0.816, 3.487, 10.809], [8.077, 10.421, 8.228], [7.242, 4.356, 10.498], [2.177, 3.578, 11.754], [0.643, 8.482, 5.59], [5.111, 9.277, 6.151], [0.287, 9.986, 6.149], [4.492, 8.036, 7.034], [2.027, 2.975, 5.489], [0.948, 0.635, 8.774], [1.867, 4.512, 7.45], [1.893, 2.645, 13.05], [8.632, 9.757, 23.162], [2.116, 2.6, 17.276], [4.752, 9.75, 24.649], [5.938, 9.883, 20.25], [9.814, 0.94, 20.431], [8.636, 1.322, 18.888], [8.753, 2.792, 21.048], [4.67, 6.192, 17.986], [3.212, 0.866, 19.014], [5.053, 8.118, 20.673], [0.798, 0.996, 24.259], [2.353, 9.239, 19.31], [7.517, 1.008, 22.879], [9.151, 6.206, 20.904], [6.269, 4.594, 19.136], [6.049, 1.003, 24.273], [7.791, 6.21, 18.992], [3.39, 6.241, 23.168], [3.487, 9.679, 21.014], [1.943, 9.743, 24.687], [6.495, 6.876, 20.301], [4.752, 6.245, 24.65], [3.955, 6.228, 21.085], [1.944, 6.24, 24.687], [0.514, 10.059, 19.618], [7.197, 6.257, 24.701], [1.947, 2.742, 24.686], [1.369, 7.687, 20.002], [4.802, 4.501, 22.685], [0.8, 7.994, 24.264], [4.798, 0.998, 22.687], [0.799, 4.493, 24.263], [2.259, 3.135, 19.18], [4.725, 0.837, 16.227], [4.755, 2.753, 24.642], [5.84, 1.694, 18.72], [7.362, 2.816, 19.461], [10.019, 8.123, 20.429], [1.089, 4.739, 19.29], [4.823, 1.034, 20.407], [3.762, 4.541, 18.854], [10.12, 4.346, 20.49], [10.045, 1.008, 22.676], [3.513, 2.87, 20.91], [10.049, 8.002, 22.68], [4.802, 7.993, 22.69], [10.002, 9.757, 24.634], [6.049, 4.503, 24.275], [8.635, 6.257, 23.168], [4.087, 7.927, 18.862], [7.52, 8.005, 22.882], [7.198, 2.754, 24.695], [7.195, 9.754, 24.692], [9.074, 7.712, 18.714], [4.853, 4.445, 20.628], [6.576, 6.588, 17.405], [2.271, 0.993, 22.871], [10.003, 6.251, 24.641], [6.065, 2.7, 20.996], [8.633, 2.758, 23.164], [3.388, 9.744, 23.17], [8.89, 9.729, 21.086], [2.939, 0.807, 16.874], [3.822, 6.268, 16.327], [10.047, 4.505, 22.679], [2.276, 7.992, 22.878], [7.52, 4.51, 22.884], [2.272, 4.493, 22.873], [0.703, 2.46, 20.316], [10.005, 2.753, 24.636], [6.051, 8.001, 24.277], [3.388, 2.745, 23.165], [6.151, 6.74, 14.931], [6.927, 4.482, 14.713], [6.554, 10.092, 17.762], [2.232, 9.454, 17.287], [0.182, 6.454, 11.875], [5.262, 10.301, 13.627], [4.61, 3.725, 7.905], [2.582, 7.934, 15.181], [8.805, 4.382, 18.917], [0.018, 4.521, 16.237], [9.863, 9.521, 16.504], [5.261, 3.212, 16.552]]}, "run_times": ["melt and quench of 2 cells with the learned potential PET-MAD, 64 runs (156 atoms): 1,880 to 4,487 s each on 4 vCPUs (AMD EPYC, Intel Xeon).", "r²SCAN relaxation, 124 runs (156 atoms): 123 to 1,184 s each on 16 vCPUs (AMD EPYC, Intel Xeon).", "HSE06 single point, 4 runs (156 atoms): 455 to 1,571 s each on 16 vCPUs (AMD EPYC, Intel Xeon)."]}